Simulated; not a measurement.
{"material": "monolayer antimonene on Ru(10-11)", "family": "contacts to monolayer semiconductors", "design": {"channel": "antimonene", "contact": "Ru", "face": "(10-11)"}, "system": "monolayer antimonene on Ru(10-11)", "channel": "antimonene", "contact": "Ru", "contact_structure": "hcp", "contact_face": "(10-11)", "method": "One unstrained sheet on a slab of the contact, relaxed in r²SCAN+rVV10 by our DFT code, with 0.1 eV of Gaussian smearing, from a structure that the learned potential PET-MAD had chosen and relaxed. The free sheet's HSE06 band edges, with spin–orbit shifts from r²SCAN in VASP, are placed by the electrostatic potential at the sheet's innermost atoms. The values are the cells' weighted mean.", "check_against_measurements": {"summary": "Against published spectra of 18 monolayers on clean conductors (such as those of Bruix et al.), hole barriers were 0.20 eV off (root mean square, and 0.64 at worst), and the change from one channel to another 0.13 eV off, while three monolayer transistors' electron barriers (Xing et al. and Liu et al.) were 0.16 to 0.63 eV under the calculated ones. The change from one contact to another is much less sure: in those spectra it was 0.23 eV off, no better than predicting no change (0.20), and in devices, mostly of thicker flakes that were calculated as one sheet, it was 0.34 eV off against 0.42, a gain that rests on one laboratory's series, with only 5 of 14 large calculated changes measured at half their size or more. One more measured contact gave no result, as its relaxation didn't settle. A later comparison, with one spectrum each of MoSSe, WSSe, PtTe₂, phosphorene, arsenene and PbI₂ (such as that of Sakano et al.), was worse: their hole barriers were 0.38 eV off (0.73 for phosphorene), and a change of channel 0.41 eV, against 0.73 for predicting none. Beyond those, only the dichalcogenides of Mo and W, PtSe₂, InSe and GaSe were compared. The other properties, the metallic compounds and most of the other contacts weren't.", "properties": {"electron barrier": {"bar": "missed, with an error of 0.23 eV in a change of contact in spectra, against 0.20 for predicting no change, though it met the bar in devices and, over all the spectra, for a change of channel", "least_change_taken_as_resolved": "0.45 eV"}, "hole barrier": {"bar": "missed, with an error of 0.23 eV in a change of contact in spectra, against 0.20 for predicting no change, though it met the bar in devices and, over all the spectra, for a change of channel", "least_change_taken_as_resolved": "0.45 eV"}}, "failed": {"a barrier's change between two contacts, against spectra": "an error in a change of 0.23 eV, against a bar of 0.40 and 0.20 for predicting no change, though it beat that against devices"}}, "limits": "This is an ideal, clean and static contact to an undoped sheet, unlike a metal that is evaporated straight onto one. The free sheet's edges are moved rigidly, which leaves out the contact's screening of the gap and the mixing of their states. Barriers read from transistors can be far lower. Only pure Fe, Co and Ni have spin, and no charge density wave is looked for, though a contact's free top layer can relax into one. The sheet can shift one thin slab's work function by up to about 0.3 eV.", "caution": "Some of these results are doubtful; see the notes after them.", "definitions": "The electron barrier is the sheet's conduction edge less the Fermi level, and the hole barrier the Fermi level less its valence edge. The spacing is between the two facing planes of atoms. The work of separation parts the two without letting either relax.", "free_sheet": {"structure": "buckled honeycomb", "lattice_A": [4.071, 4.071], "ionisation_energy_eV": 4.9, "electron_affinity_eV": 3.431}, "values": {"electron_barrier_eV": 0.972, "hole_barrier_eV": 0.497, "work_function_of_slab_underside_eV": 5.088, "vacuum_level_change_on_adding_sheet_eV": -0.773, "rigid_work_of_separation_J_per_m2": 3.453, "spacing_between_outer_planes_A": 1.957}, "cells": [{"contact_thickness": "10 planes", "contact_strains": [0.0064, -0.0312], "area_A2": 114.8, "weight": 0.5, "values": {"electron_barrier_eV": 0.981, "hole_barrier_eV": 0.489, "work_function_of_slab_underside_eV": 5.097, "vacuum_level_change_on_adding_sheet_eV": -0.796, "rigid_work_of_separation_J_per_m2": 3.545, "spacing_between_outer_planes_A": 1.928}, "largest_force_eV_per_A": 0.035, "structure_from_learned_potential": {"cell_A": [[-8.141, 0.0, 0.0], [4.071, -14.101, 0.0], [0.0, 0.0, 27.609]], "symbols": ["Sb", "Sb", "Sb", "Sb", "Sb", "Sb", "Sb", "Sb", "Sb", "Sb", "Sb", "Sb", "Sb", "Sb", "Sb", "Sb", "Ru", "Ru", "Ru", "Ru", "Ru", "Ru", "Ru", "Ru", "Ru", "Ru", "Ru", "Ru", "Ru", "Ru", "Ru", "Ru", "Ru", "Ru", "Ru", "Ru", "Ru", "Ru", "Ru", "Ru", "Ru", "Ru", "Ru", "Ru", "Ru", "Ru", "Ru", "Ru", "Ru", "Ru", "Ru", "Ru", "Ru", "Ru", "Ru", "Ru", "Ru", "Ru", "Ru", "Ru", "Ru", "Ru", "Ru", "Ru", "Ru", "Ru", "Ru", "Ru", "Ru", "Ru", "Ru", "Ru", "Ru", "Ru", "Ru", "Ru", "Ru", "Ru", "Ru", "Ru", "Ru", "Ru", "Ru", "Ru", "Ru", "Ru", "Ru", "Ru", "Ru", "Ru", "Ru", "Ru", "Ru", "Ru", "Ru", "Ru", "Ru", "Ru", "Ru", "Ru", "Ru", "Ru", "Ru", "Ru", "Ru", "Ru"], "positions_A": [[-6.731, -12.214, 17.324], [-4.628, -11.656, 20.001], [-9.593, -10.595, 17.499], [-6.525, -9.525, 20.609], [-10.907, -6.423, 17.269], [-8.24, -4.306, 17.734], [-2.857, -13.304, 17.674], [-0.564, -11.235, 20.357], [-5.097, -9.414, 18.106], [-2.708, -8.626, 19.388], [-7.88, -7.64, 17.49], [-5.285, -4.6, 17.816], [-9.558, -1.488, 17.315], [-7.279, -1.901, 19.23], [-4.788, -1.577, 17.708], [-3.038, 0.511, 19.764], [-2.738, -9.453, 15.482], [-4.071, -4.776, 15.502], [-5.44, -0.08, 15.609], [0.028, -9.504, 15.593], [-1.398, -4.768, 15.507], [-2.729, -0.073, 15.493], [2.741, -9.484, 15.508], [1.364, -4.802, 15.556], [-0.01, -0.07, 15.516], [-2.711, -11.99, 15.202], [-4.077, -7.325, 15.135], [-5.434, -2.61, 15.212], [-0.024, -12.014, 15.156], [-1.31, -7.311, 15.214], [-2.732, -2.606, 15.172], [2.747, -11.994, 15.124], [1.391, -7.309, 15.138], [-0.004, -2.616, 15.214], [-4.071, -10.49, 13.491], [-5.428, -5.789, 13.491], [-6.784, -1.089, 13.491], [-1.357, -10.49, 13.491], [-2.714, -5.789, 13.491], [-4.071, -1.089, 13.491], [1.357, -10.49, 13.491], [0.0, -5.789, 13.491], [-1.357, -1.089, 13.491], [-4.071, -13.021, 13.138], [-5.428, -8.321, 13.138], [-6.784, -3.621, 13.138], [-1.357, -13.021, 13.138], [-2.714, -8.321, 13.138], [-4.071, -3.621, 13.138], [1.357, -13.021, 13.138], [0.0, -8.321, 13.138], [-1.357, -3.621, 13.138], [2.714, -11.579, 11.402], [1.357, -6.878, 11.402], [0.0, -2.178, 11.402], [-2.714, -11.579, 11.402], [-4.071, -6.878, 11.402], [-5.428, -2.178, 11.402], [0.0, -11.579, 11.402], [-1.357, -6.878, 11.402], [-2.714, -2.178, 11.402], [-1.357, -0.009, 11.063], [1.357, -9.41, 11.063], [0.0, -4.71, 11.063], [-6.784, -0.009, 11.063], [-4.071, -9.41, 11.063], [-5.428, -4.71, 11.063], [-4.071, -0.009, 11.063], [-1.357, -9.41, 11.063], [-2.714, -4.71, 11.063], [1.357, -12.668, 9.307], [0.0, -7.967, 9.307], [-1.357, -3.267, 9.307], [-4.071, -12.668, 9.307], [-5.428, -7.967, 9.307], [-6.784, -3.267, 9.307], [-1.357, -12.668, 9.307], [-2.714, -7.967, 9.307], [-4.071, -3.267, 9.307], [-2.714, -1.098, 8.99], [0.0, -10.499, 8.99], [-1.357, -5.798, 8.99], [0.0, -1.098, 8.99], [2.714, -10.499, 8.99], [1.357, -5.798, 8.99], [-5.428, -1.098, 8.99], [-2.714, -10.499, 8.99], [-4.071, -5.798, 8.99], [0.0, -13.756, 7.281], [-1.357, -9.056, 7.281], [-2.714, -4.356, 7.281], [2.714, -13.756, 7.281], [1.357, -9.056, 7.281], [0.0, -4.356, 7.281], [-2.714, -13.756, 7.281], [-4.071, -9.056, 7.281], [-5.428, -4.356, 7.281], [-4.071, -2.187, 7.0], [-1.357, -11.588, 7.0], [-2.714, -6.887, 7.0], [-1.357, -2.187, 7.0], [1.357, -11.588, 7.0], [0.0, -6.887, 7.0], [-6.784, -2.187, 7.0], [-4.071, -11.588, 7.0], [-5.428, -6.887, 7.0]]}, "structure_after_dft": {"cell_A": [[-8.141, 0.0, 0.0], [4.071, -14.101, 0.0], [0.0, 0.0, 27.609]], "symbols": ["Sb", "Sb", "Sb", "Sb", "Sb", "Sb", "Sb", "Sb", "Sb", "Sb", "Sb", "Sb", "Sb", "Sb", "Sb", "Sb", "Ru", "Ru", "Ru", "Ru", "Ru", "Ru", "Ru", "Ru", "Ru", "Ru", "Ru", "Ru", "Ru", "Ru", "Ru", "Ru", "Ru", "Ru", "Ru", "Ru", "Ru", "Ru", "Ru", "Ru", "Ru", "Ru", "Ru", "Ru", "Ru", "Ru", "Ru", "Ru", "Ru", "Ru", "Ru", "Ru", "Ru", "Ru", "Ru", "Ru", "Ru", "Ru", "Ru", "Ru", "Ru", "Ru", "Ru", "Ru", "Ru", "Ru", "Ru", "Ru", "Ru", "Ru", "Ru", "Ru", "Ru", "Ru", "Ru", "Ru", "Ru", "Ru", "Ru", "Ru", "Ru", "Ru", "Ru", "Ru", "Ru", "Ru", "Ru", "Ru", "Ru", "Ru", "Ru", "Ru", "Ru", "Ru", "Ru", "Ru", "Ru", "Ru", "Ru", "Ru", "Ru", "Ru", "Ru", "Ru", "Ru", "Ru"], "positions_A": [[-6.57, -12.349, 17.365], [-5.082, -10.622, 20.535], [-9.46, -10.822, 17.283], [-6.965, -8.484, 20.393], [-10.936, -6.359, 17.206], [-8.115, -5.242, 17.835], [-2.788, -13.438, 17.641], [-0.993, -10.276, 20.189], [-4.142, -9.559, 17.864], [-2.923, -7.734, 19.693], [-6.987, -8.221, 17.484], [-5.404, -3.961, 17.673], [-9.286, -1.732, 17.238], [-7.663, -2.707, 19.326], [-4.212, -1.288, 17.422], [-3.035, 1.515, 20.099], [-2.752, -9.455, 15.518], [-4.074, -4.775, 15.505], [-5.463, -0.056, 15.481], [-0.011, -9.404, 15.49], [-1.342, -4.764, 15.551], [-2.697, -0.076, 15.527], [2.688, -9.439, 15.532], [1.352, -4.767, 15.511], [0.015, -0.074, 15.475], [-2.722, -11.995, 15.168], [-4.077, -7.303, 15.108], [-5.425, -2.6, 15.211], [0.01, -11.988, 15.221], [-1.38, -7.295, 15.142], [-2.705, -2.622, 15.193], [2.738, -11.966, 15.127], [1.367, -7.244, 15.112], [0.014, -2.611, 15.098], [-4.071, -10.49, 13.492], [-5.428, -5.789, 13.492], [-6.784, -1.089, 13.492], [-1.357, -10.49, 13.492], [-2.714, -5.789, 13.492], [-4.071, -1.089, 13.492], [1.357, -10.49, 13.492], [0.0, -5.789, 13.492], [-1.357, -1.089, 13.492], [-4.071, -13.021, 13.123], [-5.428, -8.321, 13.123], [-6.784, -3.621, 13.123], [-1.357, -13.021, 13.123], [-2.714, -8.321, 13.123], [-4.071, -3.621, 13.123], [1.357, -13.021, 13.123], [0.0, -8.321, 13.123], [-1.357, -3.621, 13.123], [2.714, -11.579, 11.4], [1.357, -6.878, 11.4], [0.0, -2.178, 11.4], [-2.714, -11.579, 11.4], [-4.071, -6.878, 11.4], [-5.428, -2.178, 11.4], [0.0, -11.579, 11.4], [-1.357, -6.878, 11.4], [-2.714, -2.178, 11.4], [-1.357, -0.009, 11.063], [1.357, -9.41, 11.063], [0.0, -4.71, 11.063], [-6.784, -0.009, 11.063], [-4.071, -9.41, 11.063], [-5.428, -4.71, 11.063], [-4.071, -0.009, 11.063], [-1.357, -9.41, 11.063], [-2.714, -4.71, 11.063], [1.357, -12.668, 9.319], [0.0, -7.967, 9.319], [-1.357, -3.267, 9.319], [-4.071, -12.668, 9.319], [-5.428, -7.967, 9.319], [-6.784, -3.267, 9.319], [-1.357, -12.668, 9.319], [-2.714, -7.967, 9.319], [-4.071, -3.267, 9.319], [-2.714, -1.098, 8.984], [0.0, -10.499, 8.984], [-1.357, -5.798, 8.984], [0.0, -1.098, 8.984], [2.714, -10.499, 8.984], [1.357, -5.798, 8.984], [-5.428, -1.098, 8.984], [-2.714, -10.499, 8.984], [-4.071, -5.798, 8.984], [0.0, -13.756, 7.31], [-1.357, -9.056, 7.31], [-2.714, -4.356, 7.31], [2.714, -13.756, 7.31], [1.357, -9.056, 7.31], [0.0, -4.356, 7.31], [-2.714, -13.756, 7.31], [-4.071, -9.056, 7.31], [-5.428, -4.356, 7.31], [-4.071, -2.187, 7.018], [-1.357, -11.588, 7.018], [-2.714, -6.887, 7.018], [-1.357, -2.187, 7.018], [1.357, -11.588, 7.018], [0.0, -6.887, 7.018], [-6.784, -2.187, 7.018], [-4.071, -11.588, 7.018], [-5.428, -6.887, 7.018]]}}, {"contact_thickness": "12 planes", "contact_strains": [0.0064, -0.0312], "area_A2": 114.8, "weight": 0.5, "values": {"electron_barrier_eV": 0.963, "hole_barrier_eV": 0.506, "work_function_of_slab_underside_eV": 5.079, "vacuum_level_change_on_adding_sheet_eV": -0.75, "rigid_work_of_separation_J_per_m2": 3.36, "spacing_between_outer_planes_A": 1.986}, "largest_force_eV_per_A": 0.044, "structure_from_learned_potential": {"cell_A": [[-8.141, 0.0, 0.0], [4.071, -14.101, 0.0], [0.0, 0.0, 29.782]], "symbols": ["Sb", "Sb", "Sb", "Sb", "Sb", "Sb", "Sb", "Sb", "Sb", "Sb", "Sb", "Sb", "Sb", "Sb", "Sb", "Sb", "Ru", "Ru", "Ru", "Ru", "Ru", "Ru", "Ru", "Ru", "Ru", "Ru", "Ru", "Ru", "Ru", "Ru", "Ru", "Ru", "Ru", "Ru", "Ru", "Ru", "Ru", "Ru", "Ru", "Ru", "Ru", "Ru", "Ru", "Ru", "Ru", "Ru", "Ru", "Ru", "Ru", "Ru", "Ru", "Ru", "Ru", "Ru", "Ru", "Ru", "Ru", "Ru", "Ru", "Ru", "Ru", "Ru", "Ru", "Ru", "Ru", "Ru", "Ru", "Ru", "Ru", "Ru", "Ru", "Ru", "Ru", "Ru", "Ru", "Ru", "Ru", "Ru", "Ru", "Ru", "Ru", "Ru", "Ru", "Ru", "Ru", "Ru", "Ru", "Ru", "Ru", "Ru", "Ru", "Ru", "Ru", "Ru", "Ru", "Ru", "Ru", "Ru", "Ru", "Ru", "Ru", "Ru", "Ru", "Ru", "Ru", "Ru", "Ru", "Ru", "Ru", "Ru", "Ru", "Ru", "Ru", "Ru", "Ru", "Ru", "Ru", "Ru", "Ru", "Ru", "Ru", "Ru", "Ru", "Ru"], "positions_A": [[-5.332, -24.456, 19.772], [-3.123, -23.973, 22.782], [-6.681, -20.473, 19.337], [-4.109, -18.324, 19.861], [-9.161, -15.686, 19.851], [-7.67, -14.012, 21.832], [-0.285, -23.516, 19.956], [1.729, -22.298, 21.598], [-2.973, -22.15, 19.686], [-1.075, -18.721, 19.954], [-5.49, -15.594, 19.379], [-3.398, -15.651, 21.429], [-6.811, -12.398, 19.552], [-5.102, -11.495, 21.789], [-2.904, -13.156, 19.679], [-1.109, -11.749, 22.583], [-2.75, -9.51, 17.708], [-4.028, -4.774, 17.601], [-5.465, -0.091, 17.7], [0.008, -9.466, 17.67], [-1.336, -4.795, 17.63], [-2.74, -0.076, 17.587], [2.673, -9.456, 17.588], [1.407, -4.792, 17.727], [-0.024, -0.075, 17.577], [-2.726, -12.0, 17.242], [-4.061, -7.32, 17.258], [-5.41, -2.612, 17.273], [-0.045, -11.991, 17.289], [-1.351, -7.346, 17.235], [-2.71, -2.622, 17.254], [2.713, -11.974, 17.269], [1.349, -7.255, 17.228], [0.023, -2.635, 17.329], [-4.071, -10.49, 15.584], [-5.428, -5.789, 15.584], [-6.784, -1.089, 15.584], [-1.357, -10.49, 15.584], [-2.714, -5.789, 15.584], [-4.071, -1.089, 15.584], [1.357, -10.49, 15.584], [0.0, -5.789, 15.584], [-1.357, -1.089, 15.584], [-4.071, -13.021, 15.24], [-5.428, -8.321, 15.24], [-6.784, -3.621, 15.24], [-1.357, -13.021, 15.24], [-2.714, -8.321, 15.24], [-4.071, -3.621, 15.24], [1.357, -13.021, 15.24], [0.0, -8.321, 15.24], [-1.357, -3.621, 15.24], [2.714, -11.579, 13.49], [1.357, -6.878, 13.49], [0.0, -2.178, 13.49], [-2.714, -11.579, 13.49], [-4.071, -6.878, 13.49], [-5.428, -2.178, 13.49], [0.0, -11.579, 13.49], [-1.357, -6.878, 13.49], [-2.714, -2.178, 13.49], [-1.357, -0.009, 13.141], [1.357, -9.41, 13.141], [0.0, -4.71, 13.141], [-6.784, -0.009, 13.141], [-4.071, -9.41, 13.141], [-5.428, -4.71, 13.141], [-4.071, -0.009, 13.141], [-1.357, -9.41, 13.141], [-2.714, -4.71, 13.141], [1.357, -12.668, 11.416], [0.0, -7.967, 11.416], [-1.357, -3.267, 11.416], [-4.071, -12.668, 11.416], [-5.428, -7.967, 11.416], [-6.784, -3.267, 11.416], [-1.357, -12.668, 11.416], [-2.714, -7.967, 11.416], [-4.071, -3.267, 11.416], [-2.714, -1.098, 11.072], [0.0, -10.499, 11.072], [-1.357, -5.798, 11.072], [0.0, -1.098, 11.072], [2.714, -10.499, 11.072], [1.357, -5.798, 11.072], [-5.428, -1.098, 11.072], [-2.714, -10.499, 11.072], [-4.071, -5.798, 11.072], [0.0, -13.756, 9.307], [-1.357, -9.056, 9.307], [-2.714, -4.356, 9.307], [2.714, -13.756, 9.307], [1.357, -9.056, 9.307], [0.0, -4.356, 9.307], [-2.714, -13.756, 9.307], [-4.071, -9.056, 9.307], [-5.428, -4.356, 9.307], [-4.071, -2.187, 8.994], [-1.357, -11.588, 8.994], [-2.714, -6.887, 8.994], [-1.357, -2.187, 8.994], [1.357, -11.588, 8.994], [0.0, -6.887, 8.994], [-6.784, -2.187, 8.994], [-4.071, -11.588, 8.994], [-5.428, -6.887, 8.994], [-5.428, -0.744, 7.281], [-2.714, -10.145, 7.281], [-4.071, -5.445, 7.281], [-2.714, -0.744, 7.281], [0.0, -10.145, 7.281], [-1.357, -5.445, 7.281], [0.0, -0.744, 7.281], [2.714, -10.145, 7.281], [1.357, -5.445, 7.281], [-5.428, -3.276, 7.0], [-2.714, -12.677, 7.0], [-4.071, -7.976, 7.0], [-2.714, -3.276, 7.0], [0.0, -12.677, 7.0], [-1.357, -7.976, 7.0], [0.0, -3.276, 7.0], [2.714, -12.677, 7.0], [1.357, -7.976, 7.0]]}, "structure_after_dft": {"cell_A": [[-8.141, 0.0, 0.0], [4.071, -14.101, 0.0], [0.0, 0.0, 29.782]], "symbols": ["Sb", "Sb", "Sb", "Sb", "Sb", "Sb", "Sb", "Sb", "Sb", "Sb", "Sb", "Sb", "Sb", "Sb", "Sb", "Sb", "Ru", "Ru", "Ru", "Ru", "Ru", "Ru", "Ru", "Ru", "Ru", "Ru", "Ru", "Ru", "Ru", "Ru", "Ru", "Ru", "Ru", "Ru", "Ru", "Ru", "Ru", "Ru", "Ru", "Ru", "Ru", "Ru", "Ru", "Ru", "Ru", "Ru", "Ru", "Ru", "Ru", "Ru", "Ru", "Ru", "Ru", "Ru", "Ru", "Ru", "Ru", "Ru", "Ru", "Ru", "Ru", "Ru", "Ru", "Ru", "Ru", "Ru", "Ru", "Ru", "Ru", "Ru", "Ru", "Ru", "Ru", "Ru", "Ru", "Ru", "Ru", "Ru", "Ru", "Ru", "Ru", "Ru", "Ru", "Ru", "Ru", "Ru", "Ru", "Ru", "Ru", "Ru", "Ru", "Ru", "Ru", "Ru", "Ru", "Ru", "Ru", "Ru", "Ru", "Ru", "Ru", "Ru", "Ru", "Ru", "Ru", "Ru", "Ru", "Ru", "Ru", "Ru", "Ru", "Ru", "Ru", "Ru", "Ru", "Ru", "Ru", "Ru", "Ru", "Ru", "Ru", "Ru", "Ru", "Ru"], "positions_A": [[-5.383, -24.881, 19.33], [-2.998, -23.494, 22.366], [-6.779, -20.416, 19.282], [-3.977, -19.03, 19.996], [-9.242, -15.379, 20.006], [-7.922, -13.55, 22.019], [-0.055, -23.452, 19.89], [0.792, -21.546, 21.752], [-2.994, -22.297, 19.628], [-1.073, -18.284, 19.785], [-5.452, -15.766, 19.311], [-3.619, -16.329, 21.394], [-6.704, -12.481, 19.585], [-5.074, -11.362, 21.763], [-3.11, -13.196, 19.675], [-1.217, -11.086, 22.245], [-2.759, -9.45, 17.59], [-4.043, -4.765, 17.566], [-5.47, -0.096, 17.667], [0.009, -9.407, 17.575], [-1.305, -4.757, 17.649], [-2.733, -0.09, 17.599], [2.67, -9.432, 17.608], [1.376, -4.741, 17.638], [-0.029, -0.071, 17.532], [-2.722, -11.999, 17.252], [-4.069, -7.292, 17.202], [-5.419, -2.599, 17.262], [-0.002, -12.008, 17.31], [-1.367, -7.291, 17.225], [-2.7, -2.626, 17.221], [2.702, -11.961, 17.253], [1.365, -7.221, 17.216], [0.01, -2.599, 17.209], [-4.071, -10.49, 15.574], [-5.428, -5.789, 15.574], [-6.784, -1.089, 15.574], [-1.357, -10.49, 15.574], [-2.714, -5.789, 15.574], [-4.071, -1.089, 15.574], [1.357, -10.49, 15.574], [0.0, -5.789, 15.574], [-1.357, -1.089, 15.574], [-4.071, -13.021, 15.222], [-5.428, -8.321, 15.222], [-6.784, -3.621, 15.222], [-1.357, -13.021, 15.222], [-2.714, -8.321, 15.222], [-4.071, -3.621, 15.222], [1.357, -13.021, 15.222], [0.0, -8.321, 15.222], [-1.357, -3.621, 15.222], [2.714, -11.579, 13.492], [1.357, -6.878, 13.492], [0.0, -2.178, 13.492], [-2.714, -11.579, 13.492], [-4.071, -6.878, 13.492], [-5.428, -2.178, 13.492], [0.0, -11.579, 13.492], [-1.357, -6.878, 13.492], [-2.714, -2.178, 13.492], [-1.357, -0.009, 13.146], [1.357, -9.41, 13.146], [0.0, -4.71, 13.146], [-6.784, -0.009, 13.146], [-4.071, -9.41, 13.146], [-5.428, -4.71, 13.146], [-4.071, -0.009, 13.146], [-1.357, -9.41, 13.146], [-2.714, -4.71, 13.146], [1.357, -12.668, 11.434], [0.0, -7.967, 11.434], [-1.357, -3.267, 11.434], [-4.071, -12.668, 11.434], [-5.428, -7.967, 11.434], [-6.784, -3.267, 11.434], [-1.357, -12.668, 11.434], [-2.714, -7.967, 11.434], [-4.071, -3.267, 11.434], [-2.714, -1.098, 11.087], [0.0, -10.499, 11.087], [-1.357, -5.798, 11.087], [0.0, -1.098, 11.087], [2.714, -10.499, 11.087], [1.357, -5.798, 11.087], [-5.428, -1.098, 11.087], [-2.714, -10.499, 11.087], [-4.071, -5.798, 11.087], [0.0, -13.756, 9.34], [-1.357, -9.056, 9.34], [-2.714, -4.356, 9.34], [2.714, -13.756, 9.34], [1.357, -9.056, 9.34], [0.0, -4.356, 9.34], [-2.714, -13.756, 9.34], [-4.071, -9.056, 9.34], [-5.428, -4.356, 9.34], [-4.071, -2.187, 9.011], [-1.357, -11.588, 9.011], [-2.714, -6.887, 9.011], [-1.357, -2.187, 9.011], [1.357, -11.588, 9.011], [0.0, -6.887, 9.011], [-6.784, -2.187, 9.011], [-4.071, -11.588, 9.011], [-5.428, -6.887, 9.011], [-5.428, -0.744, 7.334], [-2.714, -10.145, 7.334], [-4.071, -5.445, 7.334], [-2.714, -0.744, 7.334], [0.0, -10.145, 7.334], [-1.357, -5.445, 7.334], [0.0, -0.744, 7.334], [2.714, -10.145, 7.334], [1.357, -5.445, 7.334], [-5.428, -3.276, 7.042], [-2.714, -12.677, 7.042], [-4.071, -7.976, 7.042], [-2.714, -3.276, 7.042], [0.0, -12.677, 7.042], [-1.357, -7.976, 7.042], [0.0, -3.276, 7.042], [2.714, -12.677, 7.042], [1.357, -7.976, 7.042]]}}], "notes_on_the_results": {"notes": ["in the first cell, the atoms of the sheet's lowest plane lie from 1.70 to 2.35 Å over the contact's top plane, and the barriers are means over places that differ by up to 0.23 eV", "in the second cell, the atoms of the sheet's lowest plane lie from 1.68 to 2.40 Å over the contact's top plane, and the barriers are means over places that differ by up to 0.22 eV", "a bond in the sheet has changed by over 10%, so the barriers only say where the free sheet's edges would lie"]}, "run_times": ["starting structure from the learned potential PET-MAD, 2 runs (106 to 124 atoms): 176 to 196 s each on 16 vCPUs (AMD EPYC).", "r²SCAN+rVV10 relaxation in our DFT code, 3 runs (106 to 124 atoms): 1,810 to 3,696 s each on 60 vCPUs (Intel Xeon).", "r²SCAN+rVV10 single point in our DFT code, 2 runs (106 to 124 atoms): 184 to 469 s each on 60 vCPUs (AMD EPYC, Intel Xeon).", "r²SCAN+rVV10 single points on the whole and its two parts in our DFT code, 2 runs (106 to 124 atoms): 153 to 325 s each on 60 vCPUs (AMD EPYC, Intel Xeon)."]}